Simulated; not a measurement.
{"formula": "YGaS3", "space_group": "Ama2", "property": "piezoelectric response", "method": {"name": "r²SCAN+rVV10, from the Berry phases and stresses of strained cells, the Born charges and the vibrations at Γ, at 0 K, with the response to a field in r²SCAN", "program": "dft", "known_error": "In our tests of r²SCAN on three crystals like wurtzite, d₃₃ was 2 to 20% from the measured one, and a soft crystal's coefficients, or those whose electrons' and atoms' parts largely cancel, can be much further off."}, "notes": ["The coefficients are the independent ones of one domain, in Voigt's notation, with x along a and y in the plane of a and b. e is for a held strain, and d for a free crystal. Both change sign in the inverted crystal.", "The remaining notes are on the crystal's structure and ground state.", "The gap in r²SCAN+rVV10 is typically 20 to 30% too narrow, by our tests."], "caution": "Some of these results are doubtful; see the notes after them.", "structure": {"cell": {"a": 3.861, "b": 20.722, "c": 6.328}, "sites": [["Y", "4b", 0.25, 0.1698, 0], ["Ga", "4b", 0.25, 0.3834, 0.0646], ["S", "4b", 0.25, 0.0713, 0.7063], ["S", "4b", 0.25, 0.2822, 0.2301], ["S", "4b", 0.25, 0.39, 0.7133]], "relaxed_in": "r²SCAN+rVV10", "starting_structure": "a calculated one from the Alexandria database"}, "values": {"largest_longitudinal_e_C_per_m2": null, "largest_longitudinal_d_pC_per_N": null, "largest_shear_d_pC_per_N": null, "size_of_hydrostatic_d_pC_per_N": null, "largest_longitudinal_g_mV_m_per_N": null, "largest_thickness_coupling_k2_percent": null, "largest_shear_thickness_coupling_k2_percent": null, "largest_clamped_film_e31f_C_per_m2": null, "largest_harvesting_figure_GPa": null, "e_C_per_m2": null, "d_pC_per_N": null}, "ground_state": {"method": "r²SCAN+rVV10", "program": "dft", "energy_above_hull_meV_per_atom": 63, "magnetic_order": "none"}, "notes_on_the_results": {"notes": ["No reliable coefficients were found. With the atoms free, the lowest eigenvalue of the elastic constants, which counts a shear's constant twice, is −13.1 GPa, and still −5.1 GPa with the vibrations and strains stiffened by their likely error, so in this method the structure is mechanically unstable. The lowest eigenvalue belongs to the strain ε₄, with x along a and y in the plane of a and b. What the strained cells gave in r²SCAN+rVV10 follows. Those numbers are for a cell that is held in this shape, and don't count as results. Elastic constants, with the atoms free and no field: C₁₁ = 101, C₁₂ = 15.6, C₁₃ = 19.6, C₂₂ = 25.5, C₂₃ = 7.7, C₃₃ = 74.7, C₄₄ = −6.5, C₅₅ = 28.9 and C₆₆ = 13.7 GPa. Piezoelectric stress coefficients, with x along a and y in the plane of a and b: e₁₅ = 0.08, e₂₄ = −0.04, e₃₁ = −0.15, e₃₂ = 0.00 and e₃₃ = −0.14 C/m²."]}, "run_times": {"this_property": ["r²SCAN+rVV10 finite-difference Γ-point phonons with their ground state (10 atoms, 60 k-points): 54 s on 16 vCPUs (AMD EPYC).", "r²SCAN DFPT permittivity and Born charges with their ground state (10 atoms, 60 k-points, further k-points of its own for the field's response): 20 s on 16 vCPUs (AMD EPYC).", "r²SCAN+rVV10 single point with Berry-phase polarisation, 7 runs (10 atoms, 112 k-points): 17 to 25 s each on 4 vCPUs (AMD EPYC), summing to 2.7 min.", "Together these used 30 vCPU-minutes."]}}